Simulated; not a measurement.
{"formula": "CaO", "space_group": "Pm-3m", "property": "electronic permittivity and Born charges", "method": {"name": "HSE06 perturbation theory, with the ions held, on the structure from r²SCAN", "program": "dft", "known_error": "In our tests of HSE06 on 19 crystals without moments, the electronic permittivity was typically 2% from the measured one, and at worst 35% too low."}, "notes": ["The indices and the reflectance, at normal incidence, hold well below the gap and above the vibrations, and the polarisability is by Clausius and Mossotti's relation.", "The structure's stability wasn't tested in HSE06.", "The remaining notes are on the crystal's structure and ground state.", "The gap in r²SCAN is typically 20 to 30% too narrow, by our tests."], "structure": {"cell": {"a": 2.903}, "sites": [["Ca", "1a", 0, 0, 0], ["O", "1b", 0.5, 0.5, 0.5]], "relaxed_in": "r²SCAN", "starting_structure": "a calculated one from the Materials Cloud three-dimensional crystals database, as copied in the data set Massive Atomic Diversity"}, "values": {"electronic_permittivity": 3.85, "refractive_index": 1.96, "principal_refractive_indices": [1.963, 1.963, 1.963], "birefringence": 0.0, "reflectance_below_the_gap": 0.106, "electronic_polarisability_Å3_per_formula_unit": 2.85, "electronic_permittivity_tensor": [[3.85, 0, 0], [0, 3.85, 0], [0, 0, 3.85]], "born_charges_e": [{"site": "Ca", "mean": 2.47}, {"site": "O", "mean": -2.47}]}, "measured": ["Measured on CaO (rock-salt, Fm-3m): electronic permittivity 3.3.", "Measured on CaO (Fm-3m): electronic permittivity 3.28 (square of refractive index).", "Measured on CaO (rocksalt, Fm-3m): electronic permittivity 3.33.", "Measured on CaO (cubic, Fm-3m): refractive index 1.8396 (single crystal, at 589 nm, 298 K).", "Measured on CaO (Fm-3m): refractive index 1.83 (at 589.3 nm, 293 K).", "Measured on CaO (lime, cubic, Fm-3m): refractive index 1.837 (at 589 nm)."], "ground_state": {"method": "r²SCAN", "program": "dft", "energy_above_hull_meV_per_atom": 477, "magnetic_order": "none"}, "notes_on_the_results": {"notes": ["The remaining notes are on the crystal's structure and ground state.", "The crystal lies 477 meV per atom above another structure of this formula, a measured one (COD 9006712) in space group Fm-3m."]}, "run_times": {"this_property": ["HSE06 single point (2 atoms, 5×5×5 k-mesh): 4 s on 16 vCPUs (Intel Xeon).", "HSE06 DFPT permittivity and Born charges with their ground state (2 atoms, 5×5×5 k-mesh, further k-points of its own for the field's response): 14 s on 16 vCPUs (Intel Xeon).", "Together these used 4.8 vCPU-minutes."]}}